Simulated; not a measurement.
{"formula": "RbCaPu2Cl8", "space_group": "P2/m", "property": "band gap", "method": {"name": "HSE06, without phonons or spin–orbit coupling", "program": "dft"}, "notes": ["HSE06 exaggerates a metal's splitting of the spins, and can make a half-metal of one that really has no such gap, or no moments.", "The calculation keeps the crystal's symmetry, so it could miss a gap that needs orbitals or charges to order, or atoms to pair.", "The remaining notes are on the crystal's structure and ground state.", "A partly filled 5f shell has several states in r²SCAN, and a calculation can end in one that is up to 0.1 eV per atom above the lowest, with another gap and another ranking of the magnetic orders. In our tests, r²SCAN's volumes for metals with moments on plutonium ran from 6% too small to 10% too large. In our tests, r²SCAN put plutonium's dihalides, Pu₂Cl₅ and Pu₂Br₅ 50 to 150 meV per atom below mixtures of the metal and the trihalide. That is doubtful, since a study of the phase diagram of Pu and PuCl₃ found no lower chloride (Los Alamos report LADC-5728).", "The ground state's moments on plutonium are the spins alone, without the orbital moments that spin–orbit coupling brings. The real moments on plutonium, and their order, may be quite different, and in many such metals they vanish.", "Without a U, r²SCAN+rVV10 can turn an insulating oxide or halide with moments into a metal.", "r²SCAN+rVV10 can give a metal moments that are too large, or that the real one lacks, and can choose the wrong order."], "caution": "Some of these results are doubtful; see the notes after them.", "values": {"band_gap_eV": 0.0, "gap_of_one_spin_eV": 6.6}, "structure": {"cell": {"a": 6.551, "b": 8.809, "c": 6.432, "beta": 91.26}, "sites": [["Rb", "1a", 0, 0, 0], ["Ca", "1b", 0, 0.5, 0], ["Pu", "2l", 0.5, 0.254, 0.5], ["Cl", "2m", 0.262, 0, 0.5988], ["Cl", "2n", 0.2555, 0.5, 0.649], ["Cl", "4o", 0.2578, 0.2829, 0.145]], "relaxed_in": "r²SCAN+rVV10", "starting_structure": "a calculated one from the Alexandria database"}, "ground_state": {"method": "r²SCAN+rVV10", "program": "dft", "energy_above_hull_meV_per_atom": 88, "band_gap_eV": 0.0, "band_gap_with_spin_orbit_eV": 0.0, "magnetic_order": "ferromagnetic", "kind_of_order_is_decided_in_this_method": false}, "notes_on_the_results": {"notes": ["The bands touch, cross or nearly do, so any gap is under 0.05 eV.", "The band edges aren't followed once the gap has closed, so how far the bands overlap or have crossed is unknown.", "It is a half-metal in HSE06: the minority spin has a gap of 6.60 eV, with the Fermi level about 4.8 eV above the gap's lower edge.", "In r²SCAN+rVV10 it is a half-metal too.", "The remaining notes are on the crystal's structure and ground state.", "The magnetic order is undecided, since the lowest states are too close to rank with confidence.", "The ground state's Fermi level lies about 0.2 eV above a gap of about 0.4 eV, with 1 electron between them for every 12 atoms. DFT can miss strong correlation in the 5f bands of plutonium, so the real states at the Fermi level may be quite different.", "Spin–orbit coupling takes the ground state's density of states at the Fermi level from 0.44 to 0.71 per eV per atom. So large a change may come from a sharp peak, and is then unreliable."], "on_the_method": {"known_error": "In our tests HSE06 and r²SCAN disagreed on which magnets are half-metals, as on Co₂MnSi and Co₂FeSi, and we have no test of one spin's gap against measurement."}}, "run_times": {"this_property": ["HSE06 single point with band energies (12 atoms, 45 k-points, bands at 7 k-points, spin-polarised): 6.2 min on 16 vCPUs (AMD EPYC).", "HSE06 single point with band energies (12 atoms, 45 k-points, bands at 7 k-points, spin-polarised): 41 min on 32 vCPUs (Intel Xeon).", "PBEsol+U single point, 3 runs (12 atoms, 8 k-points, spin-polarised): 22 to 41 s each on 4 vCPUs (Intel Xeon), summing to 96 s.", "PBEsol+U search for the lowest filling of the orbitals (12 atoms, 8 k-points, spin-polarised, light settings): 2.5 min on 4 vCPUs (Intel Xeon).", "Together these used 24 vCPU-hours."]}}